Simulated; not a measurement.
{"formula": "PbTe", "space_group": "Fm-3m", "property": "large polarons", "method": {"name": "r²SCAN+rVV10, by Fröhlich's model and Feynman's solution of it, from the band masses, the Born charges and the vibrations at Γ, with the response to a field in r²SCAN", "program": "dft", "known_error": "In our tests on six simple semiconductors and halides, the electrons' coupling lay within 20% of the value that follows from measurements in five (listed by Devreese, arXiv:cond-mat/0004497) and was half of it in CuCl (whose measured phonon we took from memory), and holes, edges of d or f bands and compounds of Pb, Bi or Po weren't tested."}, "notes": ["Spin–orbit coupling is left out. Where the edge is made of the p, d or f levels of Pb or Te, it can change a mass severalfold, and the other values change with the mass.", "Masses are in electron masses, at the polar phonons' energy from each band edge, and α is the Fröhlich coupling. The model leaves out short-range forces, which can trap a carrier whatever its α.", "The remaining notes are on the crystal's structure and ground state.", "The ground state's two gaps alone don't show whether spin–orbit coupling has inverted the bands.", "Without spin–orbit coupling, the gap in r²SCAN+rVV10 of a compound of Pb, Bi or Po can be far wider than the real one, as it is in PbTe and Bi₂Te₃.", "With spin–orbit coupling a gap in r²SCAN+rVV10 is usually too narrow, unless the bands are inverted, so it needn't be nearer the real one than the gap without."], "caution": "Some of these results are doubtful; see the notes after them.", "values": {"electron_frohlich_coupling": 0.47, "electron_polaron_binding_meV": 7.0, "electron_polaron_mass_m_e": 0.16, "hole_frohlich_coupling": 0.43, "hole_polaron_binding_meV": 6.4, "hole_polaron_mass_m_e": 0.12, "mean_longitudinal_polar_phonon_meV": 15}, "structure": {"cell": {"a": 6.49}, "sites": [["Pb", "4a", 0, 0, 0], ["Te", "4b", 0.5, 0.5, 0.5]], "relaxed_in": "r²SCAN+rVV10", "starting_structure": "a calculated one from the Materials Project"}, "ground_state": {"method": "r²SCAN+rVV10", "program": "dft", "energy_above_hull_meV_per_atom": 0, "magnetic_order": "none"}, "notes_on_the_results": {"notes": ["ε∞ is 23.47 and ε₀ is 271, and 1/ε∞ − 1/ε₀, as a mean over directions, is 0.0389. The longitudinal polar modes that screen most lie at about 15 meV.", "Electrons, at L: the conductivity mass is 0.15, and α uses ⟨√m⟩² = 0.16. Summed over the polar modes, α is 0.47, and with a mean phonon of 15 meV the length √(ħ/2mω) is 40.4 Å. The polaron is bound by 7.0 meV, and its mass is 0.16.", "Holes, at L: the conductivity mass is 0.11, and α uses ⟨√m⟩² = 0.13. Summed over the polar modes, α is 0.43, and with a mean phonon of 15 meV the length √(ħ/2mω) is 44.1 Å. The polaron is bound by 6.4 meV, and its mass is 0.12. With the band's anisotropy, the coupling is taken to add to the polaron's mass as α = 0.51 would in a round band. By direction and band, the masses run from about 0.081 to 0.56 or more, so one mass stands for them only roughly.", "With so narrow a calculated gap, ε∞ and a light band's mass can be far off, and the polarons' values with them.", "Spin–orbit coupling more than halves the gap in r²SCAN+rVV10, so these values, which leave it out, may be far off.", "The remaining notes are on the crystal's structure and ground state.", "The crystal's relaxation began in space group Pnma with 8 atoms in the primitive cell, and ended within 0.03 Å of the higher symmetry of space group Fm-3m."]}, "run_times": {"this_property": ["r²SCAN+rVV10 finite-difference Γ-point phonons with their ground state (2 atoms, 7×7×7 k-mesh): 15 s on 4 vCPUs (AMD EPYC).", "r²SCAN+rVV10 finite-difference Γ-point phonons with their ground state (2 atoms, 11×11×11 k-mesh): 7 s on 16 vCPUs (AMD EPYC).", "r²SCAN DFPT permittivity and Born charges with their ground state (2 atoms, 7×7×7 k-mesh, 2,016-point k-mesh for the field's response in a reduced basis): 99 s on 4 vCPUs (AMD EPYC).", "r²SCAN+rVV10 single point with band energies (2 atoms, 5×5×5 k-mesh, bands at 56 k-points): 3 s on 4 vCPUs (AMD EPYC).", "Together these used 9.7 vCPU-minutes."]}}